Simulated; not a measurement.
{"formula": "ZnAl2O4", "space_group": "Fd-3m", "property": "the elastic constants, and the bulk, shear and Young's moduli", "method": {"name": "small strains, starting from the crystal as relaxed in MS2", "program": "VASP 6.6.1", "run_in": "MS2", "as_run": ["VASP strained the relaxed crystal, in MS2."], "in_general": "The cell is strained slightly along each independent direction, its atoms are relaxed, and the elastic constants are read from the stresses, in the ground state's own method and magnetic order. The moduli are Hill's means for a dense polycrystal at 0 K. They say how a perfect crystal gives at first, and nothing of when it yields or breaks. Our DFT code, VASP or ABINIT gives the forces and stresses, and our own scripts fit the constants to them. Outside our DFT code they also relax the atoms, and they correct VASP's stress for its cutoff."}, "notes": ["VASP strained the relaxed crystal, in MS2."], "structure": {"origin_choice": 2, "cell": {"a": 8.073}, "sites": [["Zn", "8a", 0.125, 0.125, 0.125], ["Al", "16d", 0.5, 0.5, 0.5], ["O", "32e", 0.2641, 0.2641, 0.2641]], "relaxed_in": "MS2", "starting_structure": "a measured one from the Crystallography Open Database"}, "values": {"bulk_modulus_in_GPa": 213, "shear_modulus_in_GPa": 107, "Young's_modulus_in_GPa": 276}, "notes_on_the_results": {"notes": ["Elastic constants in GPa (atoms relaxed under strains of about 1%): C₁₁ = 305, C₁₂ = 168, C₄₄ = 145.", "A polycrystal, by Hill's mean: bulk modulus 213 GPa, shear modulus 107 GPa, Young's modulus 276 GPa, Poisson's ratio 0.28."]}, "run_times": {"this_calculation": ["The learned potential PET-OMat, finite-difference Hessian to precondition DFT's relaxation, 3 runs (14 atoms): 9 to 10 s each on 4 vCPUs (AMD EPYC), summing to 29 s.", "VASP, MS2 relaxation in a fixed cell for the elastic constants, 3 runs (14 atoms, 5×5×5 k-mesh): from 2.1 min (1 step) to 6.6 min (3 steps) on 16 vCPUs, summing to 13 min.", "Together these used 3.5 vCPU-hours."]}}